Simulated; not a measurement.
{"formula": "HfZrRuIr", "space_group": "F-43m", "property": "orbital make-up of the electronic states", "method": {"name": "r²SCAN, with Löwdin's projections of the states", "program": "our DFT code", "known_error": "In our tests on 61 crystals, our DFT code and VASP agreed within 0.05 eV on a centre and 1 point on a share nine times in ten, but another choice of orbitals often changes a share by 10 to 60% of itself, and typically moves a centre by 0.1 eV, or by 0.3 for an early metal's d and 0.7 for a metal's p."}, "notes": ["Our DFT code projects the states on free atoms' orbitals, made orthogonal by Löwdin's method, and our own script averages over energy, so counts and shares are approximate.", "A shell's centre is the mean energy of the middle 80% of its filled states, over all its element's atoms, and its marks are the means around their 10% and 90% points. Its count includes its share of the bonds, so a formally empty shell has one too.", "Energies are from the Fermi level, and states are counted down to −12 eV, or −17 for Hf 5d and Zr 4d. A shell may have gaps between its marks, so its centre is a mean and needn't be a level. Weight in a distant band can pull a mark far out, and the centre too.", "Densities of states are of both spins, and are converged to about 5%, except beside narrow peaks and in dips. Those at the Fermi level are averaged over about 0.1 eV, so beside a steep edge they take in its tail.", "The rest of the states lies in shells that aren't named, such as most elements' outer s, or in no orbital, as between the atoms. Most metals' empty p shells aren't projected on, so their neighbours' counts and shares take in part of that weight.", "These states are calculated without spin–orbit coupling, which would split Hf 5d and Ir 5d.", "The remaining notes are on the crystal's structure and ground state.", "The magnetic orders were compared without spin–orbit coupling, which is strong on Ru, and can change which is lowest.", "r²SCAN can give a metal moments that are too large, or that the real one lacks, and can choose the wrong order."], "structure": {"cell": {"a": 6.528}, "sites": [["Hf", "4a", 0, 0, 0], ["Zr", "4b", 0.5, 0.5, 0.5], ["Ru", "4c", 0.25, 0.25, 0.25], ["Ir", "4d", 0.75, 0.75, 0.75]], "relaxed_in": "r²SCAN", "starting_structure": "a calculated one from the Alexandria database"}, "values": {"filled_shells": {"Hf 5d": {"electrons_per_atom": 2.9, "centre_eV": -3.48, "lower_mark_eV": -5.4, "upper_mark_eV": -1.2}, "Zr 4d": {"electrons_per_atom": 2.9, "centre_eV": -3.48, "lower_mark_eV": -5.5, "upper_mark_eV": -1.1}, "Ru 4d": {"electrons_per_atom": 7.4, "centre_eV": -2.96, "lower_mark_eV": -4.9, "upper_mark_eV": -1.6}, "Ir 5d": {"electrons_per_atom": 7.9, "centre_eV": -3.9, "lower_mark_eV": -5.1, "upper_mark_eV": -2.1}}, "states_at_the_fermi_level_per_eV_per_atom": 0.53, "mean_states_per_eV_per_atom_in_ranges_from_the_fermi_level": {"−1.5 to 0 eV": 0.31, "−0.3 to 0 eV": 0.51, "0 to 0.3 eV": 0.7, "0 to 1.5 eV": 1.13}, "shares_at_the_fermi_level_percent": {"Zr 4d": 24, "Ru 4d": 22, "Ir 5d": 21, "Hf 5d": 19, "the rest": 14}, "states_at_the_fermi_level_per_eV_per_atom_of_its_element": {"Hf 5d": 0.41, "Zr 4d": 0.51, "Ru 4d": 0.48, "Ir 5d": 0.44}}, "ground_state": {"method": "r²SCAN", "program": "our DFT code", "energy_above_hull_meV_per_atom": 80, "magnetic_order": "ferromagnetic"}, "notes_on_the_results": {"notes": ["Within 1.5 eV of the Fermi level the density of states, per eV and atom and averaged over about 0.1 eV, is highest (1.42) at +1.25 eV. Within 1.5 eV of the Fermi level it is lowest (0.20) at −0.90 eV."]}, "run_times": {"this_property": ["Our DFT code, r²SCAN single point with density of states (4 atoms, 10×10×10 k-mesh, 17×17×17 k-mesh for the density of states, spin-polarised): 61 s on 4 vCPUs (AMD EPYC)."]}}